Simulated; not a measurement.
{"formula": "C20H20AgF6N4Sb", "space_group": "I-4", "property": "refractive index and optical absorption", "method": {"name": "r²SCAN+rVV10 by independent particles, moved to HSE06's gap, without excitons, local fields, phonons or spin–orbit coupling", "program": "dft", "known_error": "In our tests on three crystals of molecules or rare-gas atoms the refractive index was 6 to 9% too high, partly because their relaxed cells are denser than the measured ones."}, "notes": ["If p, d or f levels of Sb form a band edge, spin–orbit coupling mixes them, which can brighten a weak or forbidden transition, though not one that parity forbids.", "The onsets rest on HSE06's gap, which is too narrow in such crystals, and leave out excitons, which lower a real edge and so take back much of that error, or reverse it. In our two tests, that gap lay 0.3 and 0.4 eV above the measured edge of absorption.", "The remaining notes are on the crystal's structure and ground state.", "r²SCAN+rVV10 puts Cu's and Ag's filled d levels too high, so such a compound's gap is typically 0.6 to 1.1 eV too narrow, and can close."], "structure": {"cell": {"a": 13.199, "c": 6.405}, "sites": [["Ag", "2a", 0, 0, 0], ["Sb", "2c", 0, 0.5, 0.25], ["C", "8g", 0.062, 0.218, 0.8234], ["C", "8g", 0.0911, 0.8544, 0.3517], ["C", "8g", 0.1, 0.2914, 0.6898], ["C", "8g", 0.1641, 0.2616, 0.5286], ["C", "8g", 0.1596, 0.8121, 0.4909], ["N", "8g", 0.0833, 0.1191, 0.8028], ["H", "8g", 0.0124, 0.2385, 0.952], ["H", "8g", 0.0109, 0.8376, 0.3629], ["H", "8g", 0.0789, 0.3699, 0.712], ["H", "8g", 0.1326, 0.7616, 0.6116], ["H", "8g", 0.1942, 0.317, 0.4198], ["F", "4f", 0, 0.5, 0.5452], ["F", "8g", 0.0212, 0.6421, 0.247]], "relaxed_in": "r²SCAN+rVV10", "starting_structure": "a measured one from the Crystallography Open Database"}, "values": {"refractive_index_at_long_wavelengths": 1.66, "electronic_permittivity": 2.74, "refractive_index_at_589_nm": 1.69, "refractive_index_at_589_nm_by_polarisation": {"across c": 1.69, "along c": 1.67}, "birefringence_at_long_wavelengths": 0.017, "birefringence_at_589_nm": 0.019, "abbe_number": 29, "onset_of_direct_absorption_at_1_per_μm_eV": 4.36, "onset_above_band_gap_eV": 0.29, "onset_of_direct_absorption_at_10_per_μm_eV": 4.69, "direct_absorption_at_589_nm_per_μm": 0, "efficiency_of_an_ideal_solar_cell_0.5_μm_thick_by_direct_absorption_percent": 0.0}, "ground_state": {"method": "r²SCAN+rVV10", "program": "dft", "energy_above_hull_meV_per_atom": 238, "magnetic_order": "none"}, "notes_on_the_results": {"notes": ["Every transition is moved up by 1.19 eV, which makes the least direct gap 4.07 eV, as in HSE06. That is also its band gap.", "The transition across r²SCAN+rVV10's least direct gap, at Γ, is weak: its Kane energy 2|p|²/m is 0.01 eV, as a mean over polarisations (0.00 across c and 0.03 along c). The first transition at that point whose mean Kane energy is 1 eV or more lies 1.78 eV higher.", "Up to 11 eV, the mean ε₂, smoothed by 0.1 eV, has 5 peaks, of which the lowest in energy and the most prominent are 0.84 at 4.7 eV, 4.9 at 6.1 eV, 5.5 at 6.9 eV and 2.2 at 7.6 eV."]}, "run_times": {"this_property": ["HSE06 single point with band energies (52 atoms, 24 k-points, bands at 2 k-points): 36 s on 16 vCPUs (AMD EPYC).", "r²SCAN+rVV10 single point with independent-particle optics (52 atoms, 45 k-points, 229 bands, k·p interpolation between the k-points): 28 s on 16 vCPUs (AMD EPYC).", "r²SCAN+rVV10 single point with independent-particle optics (52 atoms, 45 k-points, 1 k-point for the optics, 75 empty bands): 32 s on 16 vCPUs (AMD EPYC).", "Together these used 26 vCPU-minutes."]}}